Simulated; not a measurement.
{"formula": "TiCu2Au2", "space_group": "C2/m", "property": "optical response and colour of a metal", "method": {"name": "r²SCAN", "program": "dft", "known_error": "In our tests on 21 metals, its reflectance near 633 nm missed the measured one by 4 percentage points in the median, but by 19 to 28 in copper, TiN and AuAl₂, and in an earlier test by 38 in VN."}, "notes": ["The spectrum is that of independent particles, without local fields or spin–orbit coupling. The free electrons' damping isn't calculated, but taken as 0.1 eV. The transitions between bands are smeared by 0.1 eV, and their lifetimes, which would smooth peaks and dips, are left out.", "A reflectance is a flat surface's at normal incidence, and the colour is that of its mirror reflection in daylight. They and ε are means over polarisations. The film is free-standing and has that mean ε, and the sunlight is AM1.5G. The sphere is far smaller than the wavelength, and a value for a range is a mean over photon energy. The dip is the lowest clear local minimum from 390 to 750 nm, and its place is only rough.", "r²SCAN puts the filled d bands of Cu and Au too high, so any transitions from them begin too low, in a true metal by some tenths of an eV.", "The lowest plasmon is taken as the first energy at which ε₁ rises through zero with an ε₂ under 2, or under 5 if that zero is sharp. The strongest peak of energy loss can lie far higher. Over 8 eV ε₁ often grazes zero, so the plasmon can be many eV wide, and another zero could have counted. Its energy hasn't been tested against measurement."], "values": {"unscreened_plasma_energy_of_free_electrons_eV": 3.28, "least_unscreened_plasma_energy_over_polarisations_eV": 2.74, "polarisation_of_plasmon_and_onset": "in the direction in which the crystal conducts best", "lowest_plasmon_eV": 11.22, "interband_onset_eV": null, "reflectance_percent": {"450 nm": 51, "550 nm": 52, "633 nm": 53, "650 nm": 53}, "permittivity_at_633_nm": {"ε1": 3.4, "ε2": 22}, "dip_in_reflectance": {"wavelength_nm": 480, "reflectance_percent": 48}, "interband_ε2": {"0.5 eV": 36, "0.75 eV": 27, "1 eV": 29, "1.25 eV": 36, "1.5 eV": 34, "2 eV": 21, "3 eV": 24, "5 eV": 6.2}, "colour_CIELAB": {"L*": 77, "a*": 1, "b*": 1, "C*": 1}, "sunlight_absorbed_by_an_opaque_piece_percent": 44, "daylight_through_a_10_nm_film_percent": 21, "width_of_hyperbolic_range_eV": 0.0, "absorption_of_a_small_sphere_in_water_um2_per_um3": {"400 to 700 nm": 11, "700 to 1350 nm": 3.8}, "mean_interband_ε2_from_800_to_2500_nm": 31}, "structure": {"cell": {"a": 8.719, "b": 3.868, "c": 6.126, "beta": 134.52}, "sites": [["Ti", "2a", 0, 0, 0], ["Cu", "4i", 0.3934, 0, 0.1941], ["Au", "4i", 0.2083, 0, 0.6172]], "relaxed_in": "r²SCAN", "starting_structure": "a calculated one from the Alexandria database"}, "ground_state": {"method": "r²SCAN", "program": "dft", "energy_above_hull_meV_per_atom": 76, "magnetic_order": "none"}, "notes_on_the_results": {"notes": ["The free electrons' plasma energy is 3.28 eV (3.7 along b, 3.3 along a and 2.7 perpendicular to the ab plane). The plasmon is given for light polarised in the direction in which the crystal conducts best. That polarisation's ε₁ first rises through zero at 0.66 eV, but with an ε₂ of 33 that is too damped to count as a plasmon. The lowest zero that is sharp, or has little loss, is the plasmon at 11.22 eV.", "Up to 8 eV, the mean ε₂ of the transitions between bands has local peaks of 37 at 1.3 eV and 26 at 3.2 eV. For light polarised in the direction in which the crystal conducts best, the ε₂ of the transitions between bands is already over 1 at 0.3 eV, the lowest energy that is looked at, so no onset is given. A clear window, in which it stays under 1 just above the plasmon, is looked for only where the plasmon lies under 5 eV.", "At 633 nm, by axis, ε is 0.29 + 18i along b, 0.65 + 28i at 4° from a and 9.2 + 20i nearly perpendicular to the ab plane. Depending on the polarisation, the reflectance runs from 48 to 59%, a contrast of 11 points.", "The absorption of a small sphere of it in water has no strong, clear peak between 0.5 and 5 eV, but rises to 81 μm² per μm³ by 5 eV. The sphere's plasmon needs ε₁ near −3.5 and a small ε₂.", "From 1.39 eV to 1.93 eV, ε₁ is negative for one polarisation and positive for another, and that is the widest of several such stretches. But to count as hyperbolic it has to be larger in size than ε₂ in both, and no such range is 0.05 eV wide. Within that stretch it comes nearest at 1.68 eV, where ε is −5.6 + 24i along b and 8.8 + 32i nearly perpendicular to the bc plane."]}, "run_times": {"this_property": ["r²SCAN single point with independent-particle optics (5 atoms, 864 k-points, 432-point k-mesh for the optics, 74 bands, k·p interpolation between the k-points): 71 s on 4 vCPUs (Intel Xeon)."]}}